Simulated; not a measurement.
{"formula": "C4H8Br2CdO4Pb2", "space_group": "P-1", "property": "effective masses", "method": {"name": "r²SCAN+rVV10 without spin–orbit coupling or phonons, as the bare bands' conductivity masses, averaged over each edge's carriers at 300 K", "program": "The DFT code and BoltzTraP2 26.3.1"}, "notes": ["A carrier's mass is the harmonic mean over directions.", "The distance to the next band is the least at one k-point, among the states within 0.1 eV of the edge.", "Spin–orbit coupling on its heavy atoms can change the masses markedly.", "Coordinates of k are in the reciprocal axes of the conventional cell.", "The remaining notes are on the crystal's structure and ground state.", "The gap in r²SCAN+rVV10 is typically 20 to 30% too narrow, by our tests.", "With spin–orbit coupling a gap in r²SCAN+rVV10 is usually too narrow, so it needn't be nearer the real one than the gap without."], "caution": "Some of these results are doubtful; see the notes after them.", "values": {"electron_mass_mₑ": 1.7, "electron_masses_by_direction_mₑ": {"at 13° from b": 0.96, "at 16° from [101]": 2.1, "at 12° from [10−1]": 4.6}, "electron_density_of_states_mass_mₑ": 2.0, "effective_density_of_conduction_states_at_300_K_per_cm3": 7.2e+19, "conduction_bottom_at": "zone-boundary point k = (0.5, 0, −0.5)", "distance_to_the_next_conduction_band_eV": 0.34, "hole_mass_mₑ": 3.5, "hole_masses_by_direction_mₑ": {"at 10° from [1−1−1]": 1.8, "at 22° from [11−1]": 5.9, "at 23° from [101]": 8.0}, "hole_density_of_states_mass_mₑ": 5.6, "effective_density_of_valence_states_at_300_K_per_cm3": 3.3e+20, "valence_top_at": "near k = (0.5, 0.34, −0.39)", "distance_to_the_next_valence_band_eV": 0.01}, "structure": {"cell": {"a": 7.352, "b": 8.106, "c": 10.754, "alpha": 84.57, "beta": 89.44, "gamma": 64.19}, "sites": [["Pb", "2i", 0.0797, 0.1659, 0.3906], ["Pb", "2i", 0.246, 0.9262, 0.1018], ["Cd", "2i", 0.1765, 0.0447, 0.744], ["H", "2i", 0.1136, 0.3349, 0.9889], ["H", "2i", 0.1184, 0.573, 0.0989], ["H", "2i", 0.1582, 0.5479, 0.865], ["H", "2i", 0.2213, 0.6335, 0.4232], ["H", "2i", 0.288, 0.661, 0.9286], ["H", "2i", 0.4373, 0.6332, 0.3479], ["H", "2i", 0.4518, 0.6538, 0.5791], ["H", "2i", 0.4677, 0.8386, 0.4867], ["C", "2i", 0.023, 0.6833, 0.0282], ["C", "2i", 0.1362, 0.6725, 0.9076], ["C", "2i", 0.3017, 0.7182, 0.3967], ["C", "2i", 0.366, 0.7747, 0.5131], ["O", "2i", 0.0306, 0.8313, 0.8225], ["O", "2i", 0.0347, 0.1405, 0.9291], ["O", "2i", 0.1739, 0.876, 0.3172], ["O", "2i", 0.1922, 0.9038, 0.5682], ["Br", "2i", 0.173, 0.3619, 0.6566], ["Br", "2i", 0.4429, 0.1878, 0.1801]], "relaxed_in": "r²SCAN+rVV10", "starting_structure": "a measured one from the Crystallography Open Database"}, "ground_state": {"method": "r²SCAN+rVV10", "program": "dft", "energy_above_hull_meV_per_atom": 157, "magnetic_order": "none"}, "notes_on_the_results": {"on_the_method": {"known_error": "We have no test on bands as narrow as its holes', whose masses depend strongly on the functional, and whose real carriers often hop as small polarons."}}, "run_times": {"this_property": ["r²SCAN+rVV10 single point with band energies, 6 runs (42 atoms, 18 k-points): from 10 s (bands at 1 k-point) to 55 s (bands at 320 k-points) on 16 vCPUs (AMD EPYC), summing to 3.9 min.", "BoltzTraP2, band interpolation and Boltzmann transport (42 atoms, 7 bands, 569 irreducible k-points): 5 s on 4 vCPUs (AMD EPYC).", "Together these used 62 vCPU-minutes."]}}